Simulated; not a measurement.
{"formula": "Mg2Au8Zn", "space_group": "Immm", "property": "optical response and colour of a metal", "method": {"name": "r²SCAN", "program": "dft", "known_error": "In our tests on 21 metals, its reflectance near 633 nm missed the measured one by 4 percentage points in the median, but by 19 to 28 in copper, TiN and AuAl₂, and in an earlier test by 38 in VN."}, "notes": ["The spectrum is that of independent particles, without local fields or spin–orbit coupling. The free electrons' damping isn't calculated, but taken as 0.1 eV. The transitions between bands are smeared by 0.1 eV, and their lifetimes, which would smooth peaks and dips, are left out.", "A reflectance is a flat surface's at normal incidence, and the colour is that of its mirror reflection in daylight. They and ε are means over polarisations. The film is free-standing and has that mean ε, and the sunlight is AM1.5G. The sphere is far smaller than the wavelength, and a value for a range is a mean over photon energy.", "r²SCAN puts the filled d bands of Au too high, so any transitions from them begin too low, in a true metal by some tenths of an eV.", "The lowest plasmon is taken as the first energy at which ε₁ rises through zero with an ε₂ under 2, or under 5 if that zero is sharp."], "structure": {"cell": {"a": 4.55, "b": 6.298, "c": 13.462}, "sites": [["Mg", "4i", 0, 0, 0.1916], ["Au", "4g", 0, 0.2329, 0], ["Au", "4j", 0.5, 0, 0.3217], ["Au", "8l", 0, 0.2764, 0.3634], ["Zn", "2c", 0.5, 0.5, 0]], "relaxed_in": "r²SCAN", "starting_structure": "a calculated one from the Alexandria database"}, "values": {"unscreened_plasma_energy_of_free_electrons_eV": 6.23, "least_unscreened_plasma_energy_over_polarisations_eV": 5.37, "polarisation_of_plasmon_and_onset": "along a", "lowest_plasmon_eV": null, "interband_onset_eV": null, "reflectance_percent": {"450 nm": 64, "550 nm": 75, "633 nm": 83, "650 nm": 84}, "permittivity_at_633_nm": {"ε1": -19, "ε2": 9.3}, "interband_ε2": {"0.5 eV": 153, "0.75 eV": 73, "1 eV": 50, "1.25 eV": 39, "1.5 eV": 21, "2 eV": 8.4, "3 eV": 6.4, "5 eV": 4.2}, "plasmonic_quality_−ε1/ε2_at_633_nm": 2.1, "colour_CIELAB": {"L*": 90, "a*": 1, "b*": 9, "C*": 9}, "sunlight_absorbed_by_an_opaque_piece_percent": 21, "daylight_through_a_10_nm_film_percent": 35, "width_of_hyperbolic_range_eV": 0.0, "absorption_of_a_small_sphere_in_water_um2_per_um3": {"400 to 700 nm": 22, "700 to 1350 nm": 1.9}, "mean_interband_ε2_from_800_to_2500_nm": 59}, "ground_state": {"method": "r²SCAN", "program": "dft", "energy_above_hull_meV_per_atom": 31, "magnetic_order": "none"}, "notes_on_the_results": {"notes": ["The free electrons' plasma energy is 6.23 eV (6.9 along a, 6.3 along b and 5.4 along c). The plasmon is given for light polarised along a, where the crystal conducts best. That polarisation's ε₁ first rises through zero at 6.70 eV, but with an ε₂ of 3.1 that is too damped to count as a plasmon. With such a loss a zero counts only if its width is under a fifth of its energy, and this one's width is more than that energy. That polarisation has no plasmon up to 22 eV.", "For light polarised along a, the ε₂ of the transitions between bands is already over 1 at 0.3 eV, the lowest energy that is looked at, so no onset is given.", "At 633 nm, depending on the polarisation, it reflects 82% along a, 86% along b and 80% along c, a contrast of 6 points.", "The absorption of a small sphere of it in water has no strong, clear peak between 0.5 and 5 eV, but rises to 96 μm² per μm³ by 5 eV. The sphere's plasmon needs ε₁ near −3.5 and a small ε₂.", "From 5.90 eV to 6.73 eV, ε₁ is negative for one polarisation and positive for another. But to count as hyperbolic it has to be larger in size than ε₂ in both, and no such range is 0.05 eV wide. Within that stretch it comes nearest at 6.35 eV, where ε is −0.25 + 3.4i along a, 0.26 + 3.5i along b and −0.17 + 3.3i along c."]}, "run_times": {"this_property": ["r²SCAN single point with independent-particle optics (11 atoms, 320 k-points, 160-point k-mesh for the optics, 151 bands, k·p interpolation between the k-points): 83 s on 4 vCPUs (AMD EPYC)."]}}